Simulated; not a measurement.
{"formula": "HfZrO4", "space_group": "P2_1", "property": "a dopant's or impurity's charge states, levels and formation energy", "of": {"defect": "Au on Hf's site"}, "series": ["Guests on Hf's site in HfZrO4 (P2_1)", "Au on Hf's site in different crystals"], "results": {"r²SCAN": {"method": {"name": "r²SCAN supercell at one k-point, searched from several starting structures in PBEsol, with more supplied afterwards, corrected for its size, and set against HSE06's band edges, with the energies of the states that are stable or nearly so from a larger supercell of 192 atoms", "program": "VASP 6.6.1 for the supercells and the alignment of the band edges, and our DFT code for the host's permittivities, gap in HSE06 and competing phases, with our own scripts for the search, the relaxations and the size correction", "known_error": "As it's run here, against 33 measured levels of 4d and 5d metals on a site (21 in Si or Ge), this method was 0.18 eV off on average, or 14% of the gap (35% at worst), and mostly too high, where guessing mid-gap is 26% off. Any that it didn't find in the gap (5) count as at its edge. That passed our mark. The tests of the method as it's run here weren't blind: the calculation, and our rules for which values count, were refined after results on those cases had been seen, though nothing was fitted to them. Formation energies were checked only for 8 interstitial 3d metals in Si, and were 0.43 eV (16%) from measured ones on average, and mostly too low.", "formation_energies": "They are VASP's, all lowered by 0.27 eV, which is our DFT code's difference from it on single points at a charge of −1, each with its own elements. That is because VASP's PAW files here are lighter. At a charge of −5 the shifted energy still lies about 0.12 eV below our DFT code's."}, "values": {"host_band_gap_in_HSE06_eV": 5.71, "stable_charges": [1, 0, -1, -2, -3, -5], "further_charges_may_be_stable": true, "transition_levels": [{"charges": "+1/0", "above_valence_band_eV": 1.37, "below_conduction_band_eV": 4.34}, {"charges": "0/-1", "above_valence_band_eV": 1.65, "below_conduction_band_eV": 4.06}, {"charges": "-1/-2", "above_valence_band_eV": 3.01, "below_conduction_band_eV": 2.7}, {"charges": "-2/-3", "above_valence_band_eV": 3.27, "below_conduction_band_eV": 2.44}, {"charges": "-3/-5", "above_valence_band_eV": 4.36, "below_conduction_band_eV": 1.35}], "formation_energy_with_fermi_level_at_valence_band_top_eV": {"+1": 2.1, "0": 3.46, "-1": 5.11, "-2": 8.12, "-3": 11.39, "-4": 16.6, "-5": 20.1}, "formation_energy_with_fermi_level_in_mid_gap_eV": 2.25, "growth_for_these_energies": {"favours_the_defect": "most", "chemical_potentials_from_elements_at_0_K_eV": {"Au": 0.0, "Hf": -9.21}, "in_equilibrium_with": ["the phases into which the crystal would decompose, in its place", "elemental Au", "O₂ gas at 1000 K and 1 bar", "solid HfO₂ from the Materials Project"]}, "unpaired_electrons": {"+1": 0, "0": 1, "-1": 0, "-2": 1, "-3": 0, "-5": 0}, "capture_of_a_carrier": {"charge_before": -2, "captures": "hole", "zero_phonon_line_eV": 3.01, "relaxation_energy_eV": 1.04, "mean_phonon_energy_meV": 60, "huang_rhys_factor": 17.3, "classical_barrier_to_nonradiative_capture_eV": 0.93, "emission_peak_if_radiative_eV": 1.97, "emission_width_at_300_K_eV": 0.65}}, "bader_charges": {"method": "Bader's partition of r²SCAN's density in our DFT code, on VASP's structures and spins, in units of e. They are usually much smaller than formal charges.", "by_the_cell's_charge": {"+1": {"guest": 1.68, "atom_that_it_replaces": 2.74, "nearest_neighbours": [{"element": "O", "count": 6, "mean_charge": -1.12, "in_the_perfect_crystal": -1.36}]}, "0": {"guest": 1.43, "atom_that_it_replaces": 2.74, "nearest_neighbours": [{"element": "O", "count": 5, "mean_charge": -1.15, "in_the_perfect_crystal": -1.36}]}, "−1": {"guest": 1.23, "atom_that_it_replaces": 2.74, "nearest_neighbours": [{"element": "O", "count": 4, "mean_charge": -1.18, "in_the_perfect_crystal": -1.36}]}, "−2": {"guest": 0.94, "atom_that_it_replaces": 2.74, "nearest_neighbours": [{"element": "O", "count": 4, "mean_charge": -1.24, "in_the_perfect_crystal": -1.36}]}, "−3": {"guest": 0.43, "atom_that_it_replaces": 2.74, "nearest_neighbours": [{"element": "O", "count": 2, "mean_charge": -1.22, "in_the_perfect_crystal": -1.36}]}, "−5": {"guest": -0.49, "atom_that_it_replaces": 2.74, "nearest_neighbours": [{"element": "Hf", "count": 1, "mean_charge": 2.59, "in_the_perfect_crystal": 2.73}, {"element": "Zr", "count": 1, "mean_charge": 2.53, "in_the_perfect_crystal": 2.69}, {"element": "O", "count": 2, "mean_charge": -1.27, "in_the_perfect_crystal": -1.35}]}}}, "second_code": {"method": "Our DFT code repeated the stable states in r²SCAN as single points on VASP's structures and spins, with its own PAW files and its own energies of the elements. It then searched each for a lower electronic state, with the spin free and the atoms held. The structures, the band edges, any change in a larger supercell and any hydrogen-like estimate are taken from the first calculation, so those aren't checked.", "levels_above_valence_band": {"(+1/0)": {"VASP_eV": 1.37, "dft_eV": 1.41, "difference_as_percent_of_the_gap": 0.8}, "(0/−1)": {"VASP_eV": 1.65, "dft_eV": 1.64, "difference_as_percent_of_the_gap": 0.0}, "(−1/−2)": {"VASP_eV": 3.01, "dft_eV": 3.06, "difference_as_percent_of_the_gap": 0.9}, "(−2/−3)": {"VASP_eV": 3.27, "dft_eV": 3.32, "difference_as_percent_of_the_gap": 0.9}, "(−3/−5)": {"VASP_eV": 4.36, "dft_eV": 4.36, "difference_as_percent_of_the_gap": 0.1}}, "formation_energy_from_the_elements_in_mid_gap": {"VASP_eV": 11.74, "dft_eV": 11.46, "difference_as_percent": -2.3}, "search_by_charge": {"+1": "It found no state more than 0.05 eV lower.", "0": "It found no state more than 0.05 eV lower.", "−1": "It found no state more than 0.05 eV lower.", "−2": "It found no state more than 0.05 eV lower.", "−3": "It found no state more than 0.05 eV lower.", "−5": "It found no state more than 0.05 eV lower."}}, "g0w0": {"method": "Our DFT code ran G₀W₀ from r²SCAN, without spin–orbit coupling, on the host's own cell, with a k-mesh of 3×3×3, and on the defect's closed shells, with the supercell's 96 sites and one k-point. A closed shell's quasiparticle gives the level with the atoms held, and our own code corrects that for the cell's size, taking its charge as a point. VASP's energy of the relaxation that follows is added where an electron leaves, and subtracted where one arrives. A level that takes several electrons at once is the mean of its steps. These levels weren't converged in the cell's size or checked against measurements, and a d or f level can depend strongly on the functional from which G₀W₀ starts.", "host's_gap_eV": 6.01, "levels": {"(+1/0)": {"r²SCAN's_level_as_percent_of_HSE06's_gap": 24, "G₀W₀'s_level_above_its_valence_band_eV": 1.27, "as_percent_of_its_gap": 21, "steps": [{"from_charge": 1, "to_charge": 0, "G₀W₀'s_level_with_the_atoms_held_eV": 2.62, "r²SCAN's_relaxation_energy_eV": 1.34, "change_in_a_larger_supercell_eV": -0.02}]}, "(0/−1)": {"r²SCAN's_level_as_percent_of_HSE06's_gap": 29, "G₀W₀'s_level_above_its_valence_band_eV": 1.43, "as_percent_of_its_gap": 24, "steps": [{"from_charge": -1, "to_charge": 0, "G₀W₀'s_level_with_the_atoms_held_eV": 0.57, "r²SCAN's_relaxation_energy_eV": 0.88, "change_in_a_larger_supercell_eV": -0.02}]}, "(−1/−2)": {"r²SCAN's_level_as_percent_of_HSE06's_gap": 53, "G₀W₀'s_level_above_its_valence_band_eV": 2.94, "as_percent_of_its_gap": 49, "steps": [{"from_charge": -1, "to_charge": -2, "G₀W₀'s_level_with_the_atoms_held_eV": 4.15, "r²SCAN's_relaxation_energy_eV": 1.17, "change_in_a_larger_supercell_eV": -0.04}]}, "(−2/−3)": {"r²SCAN's_level_as_percent_of_HSE06's_gap": 57, "G₀W₀'s_level_above_its_valence_band_eV": 3.17, "as_percent_of_its_gap": 53, "steps": [{"from_charge": -3, "to_charge": -2, "G₀W₀'s_level_with_the_atoms_held_eV": 1.67, "r²SCAN's_relaxation_energy_eV": 1.5, "change_in_a_larger_supercell_eV": -0.01}]}, "(−3/−5)": {"r²SCAN's_level_as_percent_of_HSE06's_gap": 76, "G₀W₀'s_level_above_its_valence_band_eV": 4.59, "as_percent_of_its_gap": 76, "steps": [{"from_charge": -3, "to_charge": -4, "G₀W₀'s_level_with_the_atoms_held_eV": 6.34, "r²SCAN's_relaxation_energy_eV": 0.36, "change_in_a_larger_supercell_eV": -0.33}, {"from_charge": -5, "to_charge": -4, "G₀W₀'s_level_with_the_atoms_held_eV": 2.59, "r²SCAN's_relaxation_energy_eV": 0.9, "change_in_a_larger_supercell_eV": 0.03}]}}}}, "HSE06": {"method": {"name": "HSE06 supercell at one k-point, with the atoms relaxed from where r²SCAN left them after a search in PBEsol, and from the structures that were supplied afterwards, and corrected for its size, with r²SCAN's changes of energy in a larger supercell of 192 atoms", "program": "Our DFT code, after the semilocal runs in VASP 6.6.1, with our own scripts for the search, the relaxations and the size correction", "known_error": "As it's run here, against 33 measured levels of 4d and 5d metals on a site (21 in Si or Ge), this method was 0.12 eV off on average, or 10% of the gap (32% at worst), and mostly too high, where guessing mid-gap is 26% off. Any that it didn't find in the gap (6) count as at its edge. That passed our mark. The tests of the method as it's run here weren't blind: the calculation, and our rules for which values count, were refined after results on those cases had been seen, though nothing was fitted to them."}, "values": {"host_band_gap_eV": 5.74, "stable_charges": [1, 0, -1, -2, -3, -5], "further_charges_may_be_stable": true, "transition_levels": [{"charges": "+1/0", "above_valence_band_eV": 1.35, "below_conduction_band_eV": 4.39}, {"charges": "0/-1", "above_valence_band_eV": 1.49, "below_conduction_band_eV": 4.24}, {"charges": "-1/-2", "above_valence_band_eV": 2.98, "below_conduction_band_eV": 2.76}, {"charges": "-2/-3", "above_valence_band_eV": 3.35, "below_conduction_band_eV": 2.38}, {"charges": "-3/-5", "above_valence_band_eV": 4.48, "below_conduction_band_eV": 1.26}], "capture_of_a_carrier": {"charge_before": -2, "captures": "hole", "zero_phonon_line_eV": 2.98, "relaxation_energy_eV": 1.21, "mean_phonon_energy_meV": 63, "huang_rhys_factor": 19.3, "classical_barrier_to_nonradiative_capture_eV": 0.64, "emission_peak_if_radiative_eV": 1.77, "emission_width_at_300_K_eV": 0.71}}}, "DD-RSH-CAM": {"method": {"name": "DD-RSH-CAM supercell at one k-point, with the atoms relaxed from where r²SCAN left them after a search in PBEsol, and from the structures that were supplied afterwards, and corrected for its size, with r²SCAN's changes of energy in a larger supercell of 192 atoms", "program": "Our DFT code, after the semilocal runs in VASP 6.6.1, with our own scripts for the search, the relaxations and the size correction", "known_error": "As it's run here, against 31 measured levels of 4d and 5d metals on a site (21 in Si or Ge), this method was 0.17 eV off on average, or 13% of the gap (32% at worst), and mostly too high, where guessing mid-gap is 25% off. Any that it didn't find in the gap (6) count as at its edge. That passed our mark. It gave no value for 2 more. The tests of the method as it's run here weren't blind: the calculation, and our rules for which values count, were refined after results on those cases had been seen, though nothing was fitted to them."}, "values": {"host_band_gap_eV": 6.72, "stable_charges": [1, 0, -1, -2, -3, -5], "further_charges_may_be_stable": true, "transition_levels": [{"charges": "+1/0", "above_valence_band_eV": 1.75, "below_conduction_band_eV": 4.97}, {"charges": "0/-1", "above_valence_band_eV": 2.13, "below_conduction_band_eV": 4.59}, {"charges": "-1/-2", "above_valence_band_eV": 3.35, "below_conduction_band_eV": 3.37}, {"charges": "-2/-3", "above_valence_band_eV": 3.95, "below_conduction_band_eV": 2.77}, {"charges": "-3/-5", "above_valence_band_eV": 5.19, "below_conduction_band_eV": 1.53}], "capture_of_a_carrier": {"charge_before": -1, "captures": "electron", "zero_phonon_line_eV": 3.37, "relaxation_energy_eV": 1.44, "mean_phonon_energy_meV": 74, "huang_rhys_factor": 19.4, "classical_barrier_to_nonradiative_capture_eV": 0.65, "emission_peak_if_radiative_eV": 1.94, "emission_width_at_300_K_eV": 0.81}}}}, "agreement": "The functionals r²SCAN, HSE06 and DD-RSH-CAM agree that this defect can turn positive (a donor level) or negative (an acceptor level), and that it is stable at a charge of +1, 0, −1, −2, −3 and −5. A level counts here however deep it is, and needn't dope the crystal. Further charges may be stable in each. Of the levels that can be compared, (0/−1) differs most: r²SCAN, HSE06 and DD-RSH-CAM put it 29%, 26% and 32% of the way up their gaps, and differ by 6% of the gap. These results aren't independent: they share the structures that were supplied, the hybrids otherwise start from r²SCAN's structures and spins, or from each other's, and try no other charge, and r²SCAN takes HSE06's band edges.", "formation_energy_from_the_elements_in_mid_gap": {"about": "The guest comes from its element at 0 K, and any atom that it replaces returns to its own, so no compound limits their chemical potentials. The Fermi level is in the middle of HSE06's gap, and each method has its own lowest charge there. The elements have r²SCAN's structures and magnetic orders in each method, but for weak moments and moves worth under 0.05 eV, and any change that r²SCAN found in a larger supercell is added in each. Unless it's noted otherwise, the r²SCAN and rev-vdW-DF2 values are VASP's, shifted by our DFT code's difference from it on single points in r²SCAN. The HSE06 value comes from the same code and supercells as its levels, with no dispersion forces. The rev-vdW-DF2 value comes from single points in VASP on r²SCAN's structures and spins, at each charge within 0.5 eV of the lowest in r²SCAN. HSE06's and rev-vdW-DF2's formation energies haven't been checked against measurements. HSE06's value rests on elemental Hf, and a hybrid is poorly suited to a metal with partly filled d bands. The shift of VASP's values is 0.27 eV downwards.", "r²SCAN": {"program": "VASP, shifted towards our DFT code", "charge": -1, "energy_eV": 11.46}, "HSE06": {"program": "our DFT code", "charge": -1, "energy_eV": 11.71, "by_charge_with_fermi_level_at_valence_band_top_eV": {"+1": 11.74, "0": 13.09, "−1": 14.58, "−2": 17.56, "−3": 20.91, "−5": 29.87}}, "rev-vdW-DF2": {"program": "VASP, shifted towards our DFT code", "charge": -1, "energy_eV": 10.82}, "agreement": {"on_the_sign": "they agree", "spread_eV": 0.89, "spread_as_percent_of_the_mean_size": 8}}, "explaining_quantities": {"about": "These are for the first supercell, and the charges that came out stable, except those whose energy is only an estimate. Each functional relaxes from the last one's structure, and stops once it's predicted to gain under 8 meV more (16 in r²SCAN, after its first step), so distances may be a few hundredths of an Å off its own minimum, or still the last one's. One k-point can split bonds that should be equal, by as much as 6% for a soft centre in a narrow gap, and so a splitting of that size doesn't show a real distortion. A guest's move off its site may be false too. Orbitals are Kohn–Sham ones at the supercell's one k-point, which misses the band edges, and count from that functional's own valence-band top with no correction for the cell's charge, so they aren't transition levels. The nearest atoms needn't all be bonded.", "host_band_edges_on_r²SCAN's_structure_with_the_mean_potentials_aligned": {"r²SCAN": {"valence_band_top_eV": 0.0, "conduction_band_bottom_eV": 4.57}, "HSE06": {"valence_band_top_eV": -0.73, "conduction_band_bottom_eV": 4.98}}, "host_static_permittivity_in_r²SCAN_principal_values": [20.5, 24.6, 25.8], "r²SCAN": {"moments_and_shares": "within VASP's atomic spheres", "nearest_atoms_of_the_replaced_atom_Å": {"O": [2.03, 2.11, 2.13, 2.13, 2.14, 2.23, 2.25]}, "by_charge": {"+1": {"no_atom_moved_in_this_functional": true, "nearest_atoms_Å": {"O": [2.0, 2.02, 2.03, 2.04, 2.05, 2.09, 2.9]}, "guest_off_its_site_Å": 0.33, "largest_move_of_a_host_atom_Å": 0.33, "the_cell's_moment_μB": 0, "highest_filled_orbital": {"eV": -0.08, "percent_on_the_guest": 0}, "lowest_empty_orbital": {"eV": 1.41, "percent_on_the_guest": 40}}, "0": {"no_atom_moved_in_this_functional": true, "nearest_atoms_Å": {"O": [2.01, 2.02, 2.05, 2.06, 2.24, 2.57, 2.74]}, "guest_off_its_site_Å": 0.28, "largest_move_of_a_host_atom_Å": 0.43, "the_cell's_moment_μB": 1, "moment_on_the_guest_μB": 0.33, "highest_filled_orbital": {"eV": 0.2, "percent_on_the_guest": 30}, "lowest_empty_orbital": {"eV": 1.2, "percent_on_the_guest": 39}}, "-1": {"no_atom_moved_in_this_functional": true, "nearest_atoms_Å": {"O": [1.99, 2.01, 2.06, 2.06, 2.62, 2.69, 2.8]}, "guest_off_its_site_Å": 0.28, "largest_move_of_a_host_atom_Å": 0.86, "the_cell's_moment_μB": 0, "highest_filled_orbital": {"eV": 0.49, "percent_on_the_guest": 31}, "lowest_empty_orbital": {"eV": 2.57, "percent_on_the_guest": 48}}, "-2": {"nearest_atoms_Å": {"O": [2.08, 2.15, 2.21, 2.23, 2.61, 2.68, 2.76]}, "guest_off_its_site_Å": 0.28, "largest_move_of_a_host_atom_Å": 0.86, "the_cell's_moment_μB": 1, "moment_on_the_guest_μB": 0.53, "highest_filled_orbital": {"eV": 1.77, "percent_on_the_guest": 49}, "lowest_empty_orbital": {"eV": 2.84, "percent_on_the_guest": 56}}, "-3": {"nearest_atoms_Å": {"O": [1.99, 2.04, 2.45, 2.64, 2.8], "Hf": [2.85], "Zr": [2.96]}, "guest_off_its_site_Å": 1.1, "largest_move_of_a_host_atom_Å": 0.67, "the_cell's_moment_μB": 0, "highest_filled_orbital": {"eV": 1.34, "percent_on_the_guest": 51}, "lowest_empty_orbital": {"eV": 4.51, "percent_on_the_guest": 6}}, "-5": {"nearest_atoms_Å": {"O": [2.38, 2.47, 2.98, 3.01], "Zr": [2.72], "Hf": [2.75, 3.0]}, "guest_off_its_site_Å": 1.34, "largest_move_of_a_host_atom_Å": 2.08, "the_cell's_moment_μB": 0, "highest_filled_orbital": {"eV": 1.73, "percent_on_the_guest": 38}, "lowest_empty_orbital": {"eV": 4.47, "percent_on_the_guest": 4}}}}, "HSE06": {"moments_and_shares": "Hirshfeld's and Voronoi's, in our DFT code", "nearest_atoms_of_the_replaced_atom_Å": {"O": [2.04, 2.12, 2.14, 2.14, 2.14, 2.23, 2.26]}, "by_charge": {"+1": {"nearest_atoms_Å": {"O": [1.97, 1.98, 1.99, 2.02, 2.03, 2.05, 2.93]}, "guest_off_its_site_Å": 0.33, "largest_move_of_a_host_atom_Å": 0.35, "the_cell's_moment_μB": 0, "highest_filled_orbital": {"eV": -0.08, "percent_on_the_guest": 0}, "lowest_empty_orbital": {"eV": 2.87, "percent_on_the_guest": 36}}, "0": {"nearest_atoms_Å": {"O": [1.99, 1.99, 2.03, 2.03, 2.2, 2.59, 2.77]}, "guest_off_its_site_Å": 0.3, "largest_move_of_a_host_atom_Å": 0.41, "the_cell's_moment_μB": 1, "moment_on_the_guest_μB": 0.34, "highest_filled_orbital": {"eV": 0.21, "percent_on_the_guest": 24}, "lowest_empty_orbital": {"eV": 2.41, "percent_on_the_guest": 34}}, "-1": {"nearest_atoms_Å": {"O": [1.98, 1.99, 2.04, 2.05, 2.6, 2.68, 2.8]}, "guest_off_its_site_Å": 0.27, "largest_move_of_a_host_atom_Å": 0.84, "the_cell's_moment_μB": 0, "highest_filled_orbital": {"eV": 0.51, "percent_on_the_guest": 23}, "lowest_empty_orbital": {"eV": 3.98, "percent_on_the_guest": 42}}, "-2": {"nearest_atoms_Å": {"O": [2.07, 2.14, 2.21, 2.22, 2.6, 2.66, 2.76]}, "guest_off_its_site_Å": 0.27, "largest_move_of_a_host_atom_Å": 0.83, "the_cell's_moment_μB": 1, "moment_on_the_guest_μB": 0.55, "highest_filled_orbital": {"eV": 1.81, "percent_on_the_guest": 40}, "lowest_empty_orbital": {"eV": 4.17, "percent_on_the_guest": 51}}, "-3": {"nearest_atoms_Å": {"O": [1.98, 2.03, 2.45, 2.64, 2.79], "Hf": [2.86], "Zr": [2.99]}, "guest_off_its_site_Å": 1.07, "largest_move_of_a_host_atom_Å": 0.66, "the_cell's_moment_μB": 0, "highest_filled_orbital": {"eV": 1.6, "percent_on_the_guest": 45}, "lowest_empty_orbital": {"eV": 5.73, "percent_on_the_guest": 6}}, "-5": {"nearest_atoms_Å": {"O": [2.38, 2.45, 3.0, 3.0], "Zr": [2.74], "Hf": [2.76, 2.99]}, "guest_off_its_site_Å": 1.31, "largest_move_of_a_host_atom_Å": 2.07, "the_cell's_moment_μB": 0, "highest_filled_orbital": {"eV": 2.18, "percent_on_the_guest": 37}, "lowest_empty_orbital": {"eV": 5.58, "percent_on_the_guest": 6}}}}, "DD-RSH-CAM": {"moments_and_shares": "Hirshfeld's and Voronoi's, in our DFT code", "nearest_atoms_of_the_replaced_atom_Å": {"O": [2.04, 2.11, 2.12, 2.12, 2.15, 2.24, 2.3]}, "by_charge": {"+1": {"nearest_atoms_Å": {"O": [1.96, 1.97, 1.98, 2.01, 2.03, 2.03, 2.98]}, "guest_off_its_site_Å": 0.33, "largest_move_of_a_host_atom_Å": 0.37, "the_cell's_moment_μB": 0, "highest_filled_orbital": {"eV": -0.09, "percent_on_the_guest": 0}, "lowest_empty_orbital": {"eV": 3.98, "percent_on_the_guest": 36}}, "0": {"nearest_atoms_Å": {"O": [1.99, 1.99, 2.03, 2.04, 2.24, 2.6, 2.81]}, "guest_off_its_site_Å": 0.28, "largest_move_of_a_host_atom_Å": 0.45, "the_cell's_moment_μB": 1, "moment_on_the_guest_μB": 0.26, "highest_filled_orbital": {"eV": 0.08, "percent_on_the_guest": 20}, "lowest_empty_orbital": {"eV": 3.58, "percent_on_the_guest": 26}}, "-1": {"nearest_atoms_Å": {"O": [1.98, 2.0, 2.04, 2.05, 2.58, 2.67, 2.82]}, "guest_off_its_site_Å": 0.25, "largest_move_of_a_host_atom_Å": 0.82, "the_cell's_moment_μB": 0, "highest_filled_orbital": {"eV": 0.54, "percent_on_the_guest": 22}, "lowest_empty_orbital": {"eV": 4.9, "percent_on_the_guest": 42}}, "-2": {"nearest_atoms_Å": {"O": [2.08, 2.15, 2.21, 2.23, 2.57, 2.63, 2.77]}, "guest_off_its_site_Å": 0.23, "largest_move_of_a_host_atom_Å": 0.8, "the_cell's_moment_μB": 1, "moment_on_the_guest_μB": 0.57, "highest_filled_orbital": {"eV": 1.59, "percent_on_the_guest": 37}, "lowest_empty_orbital": {"eV": 5.27, "percent_on_the_guest": 52}}, "-3": {"nearest_atoms_Å": {"O": [2.0, 2.04, 2.46, 2.65, 2.76], "Hf": [2.89], "Zr": [3.01]}, "guest_off_its_site_Å": 1.02, "largest_move_of_a_host_atom_Å": 0.65, "the_cell's_moment_μB": 0, "highest_filled_orbital": {"eV": 1.7, "percent_on_the_guest": 45}, "lowest_empty_orbital": {"eV": 6.72, "percent_on_the_guest": 6}}, "-5": {"nearest_atoms_Å": {"O": [2.39, 2.45, 2.97, 3.01, 3.02], "Zr": [2.75], "Hf": [2.77]}, "guest_off_its_site_Å": 1.28, "largest_move_of_a_host_atom_Å": 2.04, "the_cell's_moment_μB": 0, "highest_filled_orbital": {"eV": 2.62, "percent_on_the_guest": 38}, "lowest_empty_orbital": {"eV": 6.54, "percent_on_the_guest": 7}}}}}, "structure": {"host": {"relaxed_in": "r²SCAN", "relaxed_by": "our DFT code", "cell": {"a": 5.051, "b": 5.078, "c": 5.266, "beta": 90.03}, "sites": [["Hf", "2a", 0.2324, 0, 0.032], ["Zr", "2a", 0.234, 0.501, 0.4687], ["O", "2a", 0.0368, 0.2497, 0.7328], ["O", "2a", 0.0386, 0.7501, 0.7708], ["O", "2a", 0.428, 0.1385, 0.3663], ["O", "2a", 0.4337, 0.6431, 0.1328]], "starting_structure": "an ordered model of a disordered alloy, made by putting other elements into a structure from the Materials Project or the Crystallography Open Database and relaxing it with the learned potential PET-OMat"}, "defect_in_r²SCAN": {"supercell_vectors_Å": [[-0.005, 0.0, 10.532], [10.099, 0.0, 5.265], [-0.002, 10.155, 5.266]], "the_16_nearest_atoms_from_the_guest_by_charge_Å": {"+1": [["O", 0.9, 0.84, 1.58], ["O", -1.38, -1.05, 1.04], ["O", 0.96, -1.77, 0.26], ["O", 1.52, 0.89, -1.03], ["O", -1.03, -0.95, -1.5], ["O", -1.32, 1.49, 0.65], ["O", -1.26, 1.63, -2.04], ["Zr", -0.03, -2.38, 2.16], ["O", 1.68, -1.65, -2.32], ["Hf", -2.43, -2.33, -0.57], ["Zr", -0.07, 2.78, 2.05], ["Zr", -2.48, 0.23, 2.43], ["Zr", 2.7, 0.2, 2.42], ["O", 0.95, 3.51, 0.3], ["Hf", 2.73, -2.37, -0.61], ["Hf", -2.42, 2.75, -0.65]], "0": [["O", 1.53, 0.89, -0.95], ["O", 0.82, 0.87, 1.63], ["O", -1.05, -0.97, -1.47], ["O", -1.42, -1.01, 1.1], ["O", 0.88, -2.01, 0.43], ["O", -1.69, 1.6, 1.08], ["O", -1.28, 1.61, -1.8], ["O", 1.62, -1.66, -2.19], ["Zr", -0.12, -2.35, 2.27], ["Hf", -2.47, -2.3, -0.45], ["Zr", -0.19, 2.77, 2.17], ["Zr", -2.5, 0.28, 2.54], ["Hf", 2.66, -2.38, -0.49], ["Zr", 2.59, 0.22, 2.54], ["O", 0.87, 3.5, 0.43], ["Hf", -2.47, 2.74, -0.45]], "-1": [["O", 1.52, 0.87, -0.95], ["O", 0.79, 0.88, 1.63], ["O", -1.07, -0.97, -1.47], ["O", -1.42, -1.01, 1.1], ["O", 0.77, -2.46, 0.41], ["O", -1.79, 1.63, 1.15], ["O", -1.34, 1.64, -1.83], ["O", 1.58, -1.69, -2.17], ["Zr", -0.15, -2.41, 2.24], ["Hf", -2.48, -2.29, -0.43], ["Zr", -0.23, 2.77, 2.17], ["Hf", 2.55, -2.47, -0.46], ["Zr", 2.54, 0.2, 2.53], ["Zr", -2.53, 0.27, 2.55], ["O", 0.84, 3.5, 0.43], ["Hf", 2.5, 2.72, -0.4]], "-2": [["O", 1.6, 0.92, -0.97], ["O", 0.82, 0.96, 1.74], ["O", -1.19, -1.07, -1.52], ["O", -1.55, -1.11, 1.16], ["O", 0.71, -2.48, 0.42], ["O", -1.8, 1.6, 1.17], ["O", -1.36, 1.6, -1.8], ["O", 1.54, -1.71, -2.16], ["Zr", -0.22, -2.41, 2.23], ["Hf", -2.51, -2.32, -0.42], ["Zr", -0.23, 2.74, 2.2], ["Hf", 2.5, -2.47, -0.45], ["Zr", 2.5, 0.2, 2.55], ["Zr", -2.53, 0.22, 2.55], ["O", 0.84, 3.5, 0.45], ["Zr", 2.49, 0.18, -2.7]], "-3": [["O", 0.48, 1.63, -1.04], ["O", -0.05, -1.93, 0.68], ["O", 0.0, 1.21, 2.13], ["O", -2.05, -0.97, -1.34], ["O", 0.82, -1.71, -2.05], ["Hf", 1.73, -2.26, -0.2], ["Zr", 1.66, 0.34, -2.43], ["O", -2.47, -1.01, 1.46], ["O", 2.67, -0.91, 1.41], ["O", -2.22, 1.73, -1.51], ["Zr", 1.65, 0.39, 2.8], ["O", 2.64, 1.66, 1.18], ["O", -2.57, 1.74, 1.4], ["O", 3.07, -0.9, -1.21], ["O", -0.08, 0.91, -3.33], ["Hf", 1.7, 3.01, -0.16]], "-5": [["O", -0.38, 0.61, 2.28], ["O", -0.34, -2.32, 0.76], ["Zr", 1.37, -0.12, -2.35], ["Hf", 1.34, 2.39, -0.19], ["O", 2.38, 1.22, 1.3], ["Hf", 1.38, -2.66, -0.13], ["O", 0.89, 1.89, -2.16], ["O", -2.32, -1.45, -1.28], ["O", 0.51, -2.23, -1.97], ["O", -2.42, 1.28, -1.37], ["O", 2.41, -1.36, 1.5], ["Zr", 1.37, -0.07, 2.88], ["O", -0.25, 3.06, 0.89], ["O", -0.52, 0.24, -3.15], ["O", 2.91, 1.11, -1.19], ["O", 2.81, -1.39, -1.15]]}}}, "notes": {"on all the methods": ["Charges from +1 to −5 were calculated, in a supercell of 96 atoms whose images lie 10.5 Å apart. There, at one mean-value k-point, away from Γ, VASP relaxed 107 defect structures with PBEsol, and then, with r²SCAN, the best at each charge that the defect held. A relaxation stops, often at its first step in the second functional, once it is predicted to gain under 4 meV more in the first or 8 meV in the second (16 after its first step), and that gain is counted. One that runs out of steps may have up to 50 meV left. The size correction (after Kumagai and Oba) uses a static permittivity of 20 to 26 by axis. Of the structures in PBEsol, 52 began from random distortions, at charges of +1, 0, −1, −2 and −3. Where PBEsol left other forms near the best there, the lowest few were relaxed in r²SCAN too. Last, nine in PBEsol began from the best structure of a nearby charge. That stage found no clearly lower state that is counted. After all that, two more structures were supplied, since other runs of ours suggested a lower state or a further stable charge. At −5 there was one that we had relaxed from the same defect's structure in a like crystal. At −4 there was one that we had relaxed from the structure that was supplied at the next charge. Each was relaxed in r²SCAN in the first supercell and, if it was sound there, in the larger one, which decides. At −4 and −5 it gave the only state that the defect holds by itself in r²SCAN. This study's search in PBEsol hadn't reached −4 and −5.", "Only the nearest neighbours are listed, so longer bonds may be left out.", "Every value leaves out spin–orbit coupling, which in r²SCAN narrows the host's gap by 0.03 eV (1%). It is strong in the 5d shell of Au, so any level or spin that involves that shell is less sure.", "The host was relaxed with its symmetry kept. On a coarser k-mesh that both codes took, VASP's gap with the supercell's PAW files differs from our DFT code's in HSE06 by −0.027 eV (−0.5%), and in DD-RSH-CAM by −0.045 eV (−0.7%). The conduction-band bottom is set by our DFT code's gap, so depths below it from VASP's cells would change by as much against VASP's own.", "DD-RSH-CAM's share of exact exchange comes from the electronic permittivity in r²SCAN, and wasn't made self-consistent. Fitted to the screening in the random-phase approximation on r²SCAN's bands, its inverse range is 1.51 Å⁻¹.", "The search can still miss a lower structure. In 91 settled defects of a random sample, twelve further random starting structures at each charge that they held lowered the least energy at some Fermi level by over 0.1 eV in 11, in r²SCAN's first supercell. The median of those falls was 0.4 eV (17% of the gap), and the largest 1.9 eV. Counting unstable charges too, 27 of 424 states fell by over 0.1 eV. This record's values include no such further random structures.", "To scale any error here, 0.1 eV is 1.8% of this crystal's gap in HSE06. The tests and other runs of ours that the methods' notes cite mostly used earlier builds of the programs."], "on r²SCAN": ["Aligned by the mean electrostatic potential, HSE06's valence-band top lies 0.73 eV below r²SCAN's, and its conduction-band bottom 0.41 eV above r²SCAN's, whose gap is 4.57 eV with the supercell's settings. Unless it is said below, a deep level stays put while those edges move, so its depth changes by that edge's shift.", "With r²SCAN, VASP also relaxed the states that are stable or nearly so in a larger supercell, of 192 atoms whose images lie 14.3 Å apart, and corrected them likewise. That changed their energies by +0.02 eV at +1, +0.01 eV at 0, −0.01 eV at −1, −0.05 eV at −2, −0.06 eV at −3, −0.39 eV at −4 and −0.35 eV at −5. The results include those changes, while the structures and the relaxation that follows a capture are the first cell's. Any other charge takes the change of the nearest one that was repeated. Counting from the valence-band top, the first cell alone gave (+1/0) at 1.38 eV; (0/−1) at 1.66 eV; (−1/−2) at 3.05 eV; (−2/−3) at 3.27 eV; (−3/−5) at 4.50 eV. A still larger cell might move (−3/−5) by up to as much again, either way.", "The level (−3/−5) takes more than one electron at once (negative U), and there the charge −4 lies 0.86 eV higher.", "At a charge of −1, it has 4 O at 1.99 to 2.06 Å, where Hf had 7 O at 2.03 to 2.25 Å (of which 3 O are now 2.62 to 2.80 Å away), and lies 0.3 Å off the site, and one O atom has moved 0.9 Å away from the defect's site. At a charge of −2, with one unpaired electron and 54% of the atoms' spin on one Au, it has 4 O at 2.08 to 2.23 Å, where Hf had 7 O at 2.03 to 2.25 Å (of which 3 O are now 2.61 to 2.76 Å away), and lies 0.3 Å off the site, and one O atom has moved 0.9 Å away from the defect's site. At a charge of 0, with one unpaired electron and 71% of the atoms' spin on one O and one Au, it has 5 O at 2.01 to 2.24 Å, where Hf had 7 O at 2.03 to 2.25 Å (of which 2 O are now 2.57 to 2.74 Å away), and lies 0.3 Å off the site. At a charge of +1, it has 6 O at 2.00 to 2.09 Å, where Hf had 7 O at 2.03 to 2.25 Å (of which 1 O is now 2.90 Å away), and lies 0.3 Å off the site. At a charge of −3, it has 2 O at 1.99 to 2.04 Å, where Hf had 7 O at 2.03 to 2.25 Å (of which 5 O are now 2.45 to 3.40 Å away), and lies 1.1 Å off the site.", "These energies put the crystal 19 meV per atom above its competing phases of other formulas, which is within the functional's error, so it is taken as level with them, which narrows the chemical potentials' range or fixes them.", "At a charge of −2 the defect can capture a hole from the valence-band top, which frees 3.01 eV. The atoms then move, by 2.0 amu^½ Å in mass-weighted distance, and give 1.04 eV to phonons, so the emission peaks at 1.97 eV. Of that relaxation, 0.30 eV is the correction for the cell's size, mostly for the ions' polarisation beyond it. The motion and its forces are only those within the cell. By the forces that set off that motion, the phonons' mean energy is 60 meV, and so the Huang–Rhys factor is 17. That makes the band 0.59 eV wide at half its height in the cold, and 0.65 eV at 300 K. The two states' parabolas cross 0.93 eV up, which is the classical barrier to capture without light. Any error in HSE06's gap passes into these energies. Stiff modes rule the phonons' mean energy, so the Huang–Rhys factor is a lower bound. This isn't the light of a transition within Au's own d or f shells, which wasn't calculated. The hole is taken from its band's edge, though by this method it first traps itself in this crystal, by 0.58 eV, which would lower the zero-phonon line by as much. In our tests of an earlier version of this method in GaN, emission peaks were 0.15 to 0.9 eV too low, or 4 to 26% of its gap.", "At a charge of +1 at least one starting structure didn't settle, or moved atoms too far out for this cell, and is left out. Where Au has a partly filled d or f shell, its levels are less sure, since r²SCAN misplaces such a shell. At a charge of −5 the correction for the cell's size is 1.6 eV. It takes the charge as a point, and hasn't been tested here at so high a charge, so what rests on that state is less sure than usual. The study stops at a charge of −5, though the defect may have room for more electrons. So a level may be missing, and the formation energy too high where the Fermi level is high.", "O₂ is taken as no richer than at 1000 K and 1 bar, and all else is at 0 K. With the Fermi level less than 1.91 eV below the conduction-band bottom its energy is below zero, so it would form until it had pushed the Fermi level back.", "The size correction reaches 1.6 eV in the first supercell, so the energy at a charge of −5 is less sure. Its structure at a charge of −5 isn't described here, and may differ by bonds that are broken or made. HSE06 often makes so wide a gap too narrow, by a few tenths of an eV or, in the widest, by over 2 eV, so levels may lie further from one edge or both than is given, and one just inside the true gap may be missed. The edges' error also passes into the formation energies of charged states, and of those with a shallow or localised carrier.", "The chemical potentials rest on energies at 0 K in r²SCAN, by our DFT code, of the elements, the host and any competing phases, each relaxed within its symmetry and searched for lower magnetic states in small cells. Those phases were picked from lists of known and predicted crystals by earlier calculations and learned potentials' estimates, so one may have been missed. Unmeasured cells that seem to be only the host with a little of the guest weren't counted."], "on HSE06": ["Our DFT code then relaxed the perfect cell and seven of the defect's structures in HSE06, on the same lattice. The perfect cell's atoms moved by up to 0.02 Å, which gained 0.13 eV, and the defect's structures were given the same moves beforehand. The valence-band top and the gap of 5.74 eV are HSE06's by our DFT code for the crystal's own cell, whose atoms were relaxed likewise, but on a k-mesh and with its symmetry kept. That widened the gap by 0.03 eV.", "At each structure's end our DFT code searched for a lower electronic state, with the net spin free. The atoms were held in that search, so it can miss a state that is lower only once they have moved. For the states that count it found none more than 0.03 eV lower.", "Last, this hybrid relaxed the defect straight from each supplied structure. At −4 and −5 that gave the state that counts, whose gain on relaxing is from there.", "With r²SCAN, VASP also relaxed the states that are stable or nearly so in a larger supercell, of 192 atoms whose images lie 14.3 Å apart, and corrected them likewise. That changed their energies by +0.02 eV at +1, +0.01 eV at 0, −0.01 eV at −1, −0.05 eV at −2, −0.06 eV at −3, −0.39 eV at −4 and −0.35 eV at −5. HSE06 wasn't run in that cell, and its energies at those charges are given the same changes. A still larger cell might move a level by up to as much again, either way. Any other charge takes the change of the nearest one that was repeated.", "As the Fermi level rises through the gap, the defect's charge goes from +1 to 0, then −1, then −2, then −3, then −5. (+1/0) lies 1.35 eV above the valence-band top and 4.39 eV below the conduction-band bottom. (0/−1) lies 1.49 eV above the valence-band top and 4.24 eV below the conduction-band bottom. (−1/−2) lies 2.98 eV above the valence-band top and 2.76 eV below the conduction-band bottom. (−2/−3) lies 3.35 eV above the valence-band top and 2.38 eV below the conduction-band bottom. (−3/−5) lies 4.48 eV above the valence-band top and 1.26 eV below the conduction-band bottom. It takes more than one electron at once (negative U), and there the charge −4 lies 0.92 eV higher.", "Counting from the valence-band top, the study from r²SCAN's energies, in HSE06's gap of 5.71 eV on r²SCAN's structure, has (+1/0) at 1.37 eV; (0/−1) at 1.65 eV; (−1/−2) at 3.01 eV; (−2/−3) at 3.27 eV; (−3/−5) at 4.36 eV.", "At a charge of −1, it has 4 O at 1.98 to 2.05 Å, where Hf had 7 O at 2.04 to 2.26 Å (of which 3 O are now 2.60 to 2.80 Å away), and lies 0.3 Å off the site, and one O atom has moved 0.8 Å away from the defect's site. At a charge of 0, with one unpaired electron and 76% of the atoms' spin on one O and one Au, it has 5 O at 1.99 to 2.20 Å, where Hf had 7 O at 2.04 to 2.26 Å (of which 2 O are now 2.59 to 2.77 Å away), and lies 0.3 Å off the site. At a charge of −2, with one unpaired electron and 54% of the atoms' spin on one Au, it has 4 O at 2.07 to 2.22 Å, where Hf had 7 O at 2.04 to 2.26 Å (of which 3 O are now 2.60 to 2.76 Å away), and lies 0.3 Å off the site, and one O atom has moved 0.8 Å away from the defect's site. At a charge of +1, it has 6 O at 1.97 to 2.05 Å, where Hf had 7 O at 2.04 to 2.26 Å (of which 1 O is now 2.93 Å away), and lies 0.3 Å off the site. At a charge of −3, it has 2 O at 1.98 to 2.03 Å, where Hf had 7 O at 2.04 to 2.26 Å (of which 5 O are now 2.45 to 3.37 Å away), and lies 1.1 Å off the site.", "The defect's own relaxation in HSE06 gained 0.10 eV at +1, 0.06 eV at 0, 0.03 eV at −1, 0.02 eV at −2, 0.02 eV at −3, 0.05 eV at −4 and 0.03 eV at −5.", "At a charge of −2 the defect can capture a hole from the valence-band top, which frees 2.98 eV. The atoms then move, by 2.1 amu^½ Å in mass-weighted distance, and give 1.21 eV to phonons, so the emission peaks at 1.77 eV. Of that relaxation, 0.29 eV is the correction for the cell's size, mostly for the ions' polarisation beyond it. The motion and its forces are only those within the cell. By the forces that set off that motion, the phonons' mean energy is 63 meV, and so the Huang–Rhys factor is 19. That makes the band 0.65 eV wide at half its height in the cold, and 0.71 eV at 300 K. The two states' parabolas cross 0.64 eV up, which is the classical barrier to capture without light. Any error in HSE06's gap passes into these energies. Stiff modes rule the phonons' mean energy, so the Huang–Rhys factor is a lower bound. This isn't the light of a transition within Au's own d or f shells, which wasn't calculated. This hybrid's light, as it's calculated here, wasn't checked against measurement.", "At a charge of +1 at least one starting structure didn't settle, or moved atoms too far out for this cell, and is left out. Where Au has a partly filled d or f shell, its levels are less sure, since its starting structures and spins come mostly from semilocal functionals, and a hybrid too can misplace such a shell. At a charge of −5 the correction for the cell's size is 2.3 eV. It takes the charge as a point, and hasn't been tested here at so high a charge, so what rests on that state is less sure than usual. The study stops at a charge of −5, though the defect may have room for more electrons. So a level may be missing where the Fermi level is high.", "The charge 0 is stable by only 0.07 eV, which is within this method's error, so it may not be stable at all. HSE06 often makes so wide a gap too narrow, by a few tenths of an eV or, in the widest, by over 2 eV, so levels may lie further from one edge or both than is given, and one just inside the true gap may be missed.", "The search can miss holes that are trapped on separate anions, and the hybrid was given a further start for them only where its notes say so, on one choice of atoms. So a state with several holes may lie lower than any here, by some tenths of an eV or more, which would move or add levels on the valence band's side."], "on DD-RSH-CAM": ["Our DFT code then relaxed the perfect cell and seven of the defect's structures in DD-RSH-CAM, on the same lattice. The perfect cell's atoms moved by up to 0.06 Å, which gained 0.25 eV, and the defect's structures were given the same moves beforehand. The valence-band top and the gap of 6.72 eV are DD-RSH-CAM's by our DFT code for the crystal's own cell, whose atoms were relaxed likewise, but on a k-mesh and with its symmetry kept. That widened the gap by 0.06 eV. DD-RSH-CAM's share of exact exchange falls from 100% at short range to 20% at long range, which is the inverse of the crystal's electronic permittivity, and is half way between at 0.3 Å. Where a band edge is made of d levels whose shell isn't full, DD-RSH-CAM's gap can be far too wide: by 1 to 3 eV in the monoxides from MnO to NiO (Liu et al., 2020, J. Phys.: Condens. Matter 32, 015502). In our tests it is 0.7 eV too wide in TiO₂, whose shell is empty, and in LiCoO₂, whose cobalt has no moment, it is 6.5 eV where HSE06 gives 4.2.", "At each structure's end our DFT code searched for a lower electronic state, with the net spin free. The atoms were held in that search, so it can miss a state that is lower only once they have moved. For the states that count it found none more than 0.03 eV lower.", "Last, this hybrid relaxed the defect straight from each supplied structure. At −4 and −5 that gave the state that counts, whose gain on relaxing is from there.", "With r²SCAN, VASP also relaxed the states that are stable or nearly so in a larger supercell, of 192 atoms whose images lie 14.3 Å apart, and corrected them likewise. That changed their energies by +0.02 eV at +1, +0.01 eV at 0, −0.01 eV at −1, −0.05 eV at −2, −0.06 eV at −3, −0.39 eV at −4 and −0.35 eV at −5. DD-RSH-CAM wasn't run in that cell, and its energies at those charges are given the same changes. A still larger cell might move a level by up to as much again, either way. Any other charge takes the change of the nearest one that was repeated.", "As the Fermi level rises through the gap, the defect's charge goes from +1 to 0, then −1, then −2, then −3, then −5. (+1/0) lies 1.75 eV above the valence-band top and 4.97 eV below the conduction-band bottom. (0/−1) lies 2.13 eV above the valence-band top and 4.59 eV below the conduction-band bottom. (−1/−2) lies 3.35 eV above the valence-band top and 3.37 eV below the conduction-band bottom. (−2/−3) lies 3.95 eV above the valence-band top and 2.77 eV below the conduction-band bottom. (−3/−5) lies 5.19 eV above the valence-band top and 1.53 eV below the conduction-band bottom. It takes more than one electron at once (negative U), and there the charge −4 lies 0.86 eV higher.", "Counting from the valence-band top, the study from r²SCAN's energies, in HSE06's gap of 5.7 eV, has (+1/0) at 1.37 eV; (0/−1) at 1.65 eV; (−1/−2) at 3.01 eV; (−2/−3) at 3.27 eV; (−3/−5) at 4.36 eV. That puts (+1/0) 4.34 eV, (0/−1) 4.06 eV, (−1/−2) 2.69 eV, (−2/−3) 2.44 eV and (−3/−5) 1.35 eV below HSE06's conduction-band bottom.", "At a charge of −1, it has 4 O at 1.98 to 2.05 Å, where Hf had 7 O at 2.04 to 2.30 Å (of which 3 O are now 2.58 to 2.82 Å away), and lies 0.3 Å off the site, and one O atom has moved 0.8 Å away from the defect's site. At a charge of 0, with one unpaired electron and 79% of the atoms' spin on one O and one Au, it has 5 O at 1.99 to 2.24 Å, where Hf had 7 O at 2.04 to 2.30 Å (of which 2 O are now 2.60 to 2.81 Å away), and lies 0.3 Å off the site. At a charge of −2, with one unpaired electron and 55% of the atoms' spin on one Au, it has 4 O at 2.08 to 2.23 Å, where Hf had 7 O at 2.04 to 2.30 Å (of which 3 O are now 2.57 to 2.77 Å away), and one O atom has moved 0.8 Å away from the defect's site. At a charge of +1, it has 6 O at 1.96 to 2.03 Å, where Hf had 7 O at 2.04 to 2.30 Å (of which 1 O is now 2.98 Å away), and lies 0.3 Å off the site. At a charge of −3, it has 2 O at 2.00 to 2.04 Å, where Hf had 7 O at 2.04 to 2.30 Å (of which 5 O are now 2.46 to 3.32 Å away), and lies 1.0 Å off the site.", "The defect's own relaxation in DD-RSH-CAM gained 0.16 eV at +1, 0.12 eV at 0, 0.07 eV at −1, 0.05 eV at −2, 0.07 eV at −3, 0.16 eV at −4 and 0.13 eV at −5.", "At a charge of −1 the defect can capture an electron from the conduction-band bottom, which frees 3.37 eV. The atoms then move, by 2.2 amu^½ Å in mass-weighted distance, and give 1.44 eV to phonons, so the emission peaks at 1.94 eV. Of that relaxation, 0.33 eV is the correction for the cell's size, mostly for the ions' polarisation beyond it. The motion and its forces are only those within the cell. By the forces that set off that motion, the phonons' mean energy is 74 meV, and so the Huang–Rhys factor is 19. That makes the band 0.77 eV wide at half its height in the cold, and 0.81 eV at 300 K. The two states' parabolas cross 0.65 eV up, which is the classical barrier to capture without light. Any error in DD-RSH-CAM's gap passes into these energies. Stiff modes rule the phonons' mean energy, so the Huang–Rhys factor is a lower bound. This isn't the light of a transition within Au's own d or f shells, which wasn't calculated. This hybrid's light, as it's calculated here, wasn't checked against measurement.", "At a charge of +1 at least one starting structure didn't settle, or moved atoms too far out for this cell, and is left out. Where Au has a partly filled d or f shell, its levels are less sure, since its starting structures and spins come mostly from semilocal functionals, and a hybrid too can misplace such a shell. At a charge of −5 the correction for the cell's size is 2.3 eV. It takes the charge as a point, and hasn't been tested here at so high a charge, so what rests on that state is less sure than usual. The study stops at a charge of −5, though the defect may have room for more electrons. So a level may be missing where the Fermi level is high.", "The search can miss holes that are trapped on separate anions, and the hybrid was given a further start for them only where its notes say so, on one choice of atoms. So a state with several holes may lie lower than any here, by some tenths of an eV or more, which would move or add levels on the valence band's side."]}, "run_times": ["HSE06 single point, with a search for lower states, in our DFT code, 2 runs (96 atoms): 430 to 774 s each on 8 vCPUs (AMD EPYC, Intel Xeon).", "HSE06 relaxation, with a search for lower states, in our DFT code, 6 runs (96 atoms): 505 to 3,400 s each on 8 vCPUs (AMD EPYC, Intel Xeon).", "HSE06 band edges of the host in our DFT code (12 atoms): 17 s on 16 vCPUs (AMD EPYC).", "HSE06 relaxation of the host's own cell in our DFT code (12 atoms): 60 s on 8 vCPUs (Intel Xeon).", "HSE06 band edges of the host in our DFT code (12 atoms): 54 s on 8 vCPUs (Intel Xeon).", "DD-RSH-CAM single point, with a search for lower states, in our DFT code, 2 runs (96 atoms): 1,252 to 1,971 s each on 8 vCPUs (AMD EPYC, Intel Xeon).", "DD-RSH-CAM relaxation, with a search for lower states, in our DFT code, 6 runs (96 atoms): 1,147 to 6,282 s each on 8 vCPUs (AMD EPYC, Intel Xeon).", "DD-RSH-CAM band edges of the host in our DFT code (12 atoms): 31 s on 16 vCPUs (AMD EPYC).", "DD-RSH-CAM relaxation of the host's own cell in our DFT code (12 atoms): 119 s on 8 vCPUs (AMD EPYC).", "DD-RSH-CAM band edges of the host in our DFT code (12 atoms): 67 s on 8 vCPUs (AMD EPYC).", "HSE06 relaxation, with a search for lower states, in our DFT code, 2 runs (96 atoms): 24 to 42 s each on one H100.", "DD-RSH-CAM relaxation, with a search for lower states, in our DFT code, 2 runs (96 atoms): 39 to 65 s each on one H100.", "HSE06 single point of a reference in our DFT code, 2 runs (1 to 2 atoms): 15 to 61 s each on 8 vCPUs (AMD EPYC).", "r²SCAN single point, with a search for lower states, in our DFT code, 7 runs (96 atoms): 56 to 305 s each on 8 vCPUs (AMD EPYC, AMD EPYC 9755, Intel Xeon).", "r²SCAN single point of a reference in our DFT code, 2 runs (1 to 2 atoms): 7 s each on 8 vCPUs (AMD EPYC, Intel Xeon).", "G₀W₀ of the host in our DFT code (12 atoms): 27 s on 16 vCPUs (AMD EPYC).", "G₀W₀ of a doped supercell in our DFT code, 4 runs (96 atoms): 142 to 234 s each on 16 vCPUs (AMD EPYC, AMD EPYC 9755, Intel Xeon)."]}